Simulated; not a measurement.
{"formula": "Zr2Al", "space_group": "P6_3/mmc", "property": "surface energy and work function", "of": {"face": "(1 0 -1 0)", "terminations": ["ZrAl, with ZrAl at 1.41 Å beneath it as cut", "2 Zr, with ZrAl at 1.41 Å beneath it as cut"]}, "method": {"name": "r²SCAN on a slab", "program": "dft", "known_error": "In our r²SCAN tests, work functions were 0.2 eV too low on average and up to 0.7 (37 faces of 16 crystals), and five elements' mean surface energies within 21% of measurement; compounds' are untested."}, "notes": ["The surface stress is rough: in our test on one face of a metal, it went from 0.8 to 1.9 N/m with the mesh and the thickness.", "The cut breaks 27.5 Zr–Al (2.83 to 3.19 Å) and 20.6 Zr–Zr (3.19 Å) bonds per nm², for the two new faces together.", "The slab's two sides differ, so its energy and stress are their means, and any pair of numbers is in the order of the terminations.", "The slab is bare and stoichiometric. A learned potential (PET-OMat) chose its cut and starting positions, from which r²SCAN relaxed it, with its middle held. A reconstruction may have been missed, and no other thickness was tried."], "caution": "The crystal's structure or ground state is in some doubt; see the notes after the results.", "values": {"mean_surface_energy_J_per_m2": 1.98, "work_function_eV": [3.86, 3.25], "mean_tensile_surface_stress_averaged_over_directions_N_per_m": 1.0, "outer_atoms_move_out_from_slab_middle_A": [{"Zr": -0.09, "Al": -0.12}, {"Zr": -0.23}]}, "structure": {"cell": {"a": 4.899, "c": 5.937}, "sites": [["Zr", "2a", 0, 0, 0], ["Zr", "2c", "1/3", "2/3", 0.25], ["Al", "2d", "1/3", "2/3", 0.75]], "relaxed_in": "r²SCAN", "starting_structure": "a calculated one from the Materials Project", "slab": {"atoms": 24, "thickness_A": 17.0, "surface_cell": {"a": 4.9, "b": 5.94, "gamma": 90.0}}}, "ground_state": {"method": "r²SCAN", "program": "dft", "energy_above_hull_meV_per_atom": 11, "magnetic_order": "none"}, "notes_on_the_results": {"notes": ["Another cut of this face gives 1.95 J/m².", "The remaining notes are on the crystal's structure and ground state.", "Learned potentials relaxed some other structures of this formula and put them higher, and DFT didn't calculate them, so one may still be lower."]}, "run_times": {"this_property": ["The learned potential PET-OMat, first guess at the structure, which DFT may not use (6 atoms): 9 s on 4 vCPUs (AMD EPYC).", "The learned potential PET-OMat, screening and relaxations of candidate slabs, 3 runs (at most 112 atoms): from 23 s (1 face) to 93 s (13 faces) on 16 vCPUs, summing to 2.6 min.", "r²SCAN relaxation in a fixed cell, 5 runs (cell with vacuum): from 19 s (18 atoms, 64 k-points, 4 steps) to 67 s (48 atoms, 28 k-points, 6 steps) on 16 vCPUs (AMD EPYC), summing to 3.5 min.", "r²SCAN single point, 7 runs: from 15 s (18 atoms, 144 k-points, cell with vacuum) to 62 s (48 atoms, 60 k-points, cell with vacuum) on 16 vCPUs (AMD EPYC), summing to 3.8 min.", "r²SCAN single point, 3 runs (6 atoms): from 13 s (1,584 k-points) to 42 s (1,920 k-points) on 4 vCPUs, summing to 89 s.", "Together these used 2.7 vCPU-hours.", "These runs were for 5 cuts of its faces together."]}}